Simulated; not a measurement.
{"formula": "PdCu3", "space_group": "Pm-3m", "property": "the formation energy and the cohesive energy", "method": {"name": "the RPA on formation and cohesion, starting from the crystal as relaxed in r²SCAN", "program": "VASP 6.6.1", "as_run": ["VASP calculated the energy by the RPA, with exact exchange, on r²SCAN's orbitals, for the structure that r²SCAN relaxed, and moved no atom."], "by_quantity": ["formation energy, cohesive energy: RPA"], "in_general": "Exact exchange plus correlation in the random-phase approximation (RPA), on r²SCAN's orbitals, for the relaxed crystal, its elements and most free atoms, without vibrations. It takes metals and magnets. In our tests it missed 41 measured formation enthalpies by 0.05 eV per atom on average, and r²SCAN by 0.07. Twelve light insulators' cohesive energies were 0.1 to 0.4 eV per atom below the measurements in Goldzak et al. (2022). VASP gives the exchange and correlation energies. In a second check, our DFT code repeats them for the crystal and most elements, but no free atom. Our own scripts combine and extrapolate runs with several cutoffs, k-meshes, boxes and frozen cores.", "caveats": ["The error is judged from the changes with the k-mesh and from tests against a second program. The cohesive energy's error also has an allowance for the free atoms, which is largest, and partly a guess, for an open d shell. Both errors leave out the RPA's own error.", "The RPA's orbitals, r²SCAN's and not PBEsol's, were chosen here partly because they matched measured energies and volumes slightly better, in tests that may have included this crystal."]}, "notes": ["VASP calculated the energy by the RPA, with exact exchange, on r²SCAN's orbitals, for the structure that r²SCAN relaxed, and moved no atom.", "The error is judged from the changes with the k-mesh and from tests against a second program. The cohesive energy's error also has an allowance for the free atoms, which is largest, and partly a guess, for an open d shell. Both errors leave out the RPA's own error. Between two forms of one formula the elements cancel, which usually leaves an error of 0.01 to 0.025 eV per atom. The calculations went as far as 125 k-points for PdCu₃."], "values": {"formation_energy_by_the_RPA_in_eV_per_atom": -0.14, "cohesive_energy_by_the_RPA_in_eV_per_atom": 3.47}, "structure": {"cell": {"a": 3.673}, "sites": [["Pd", "1a", 0, 0, 0], ["Cu", "3c", 0, 0.5, 0.5]], "relaxed_in": "r²SCAN", "starting_structure": "a measured one from the Crystallography Open Database"}, "notes_on_the_results": {"notes": ["Formation energy by the RPA: −0.14 ± 0.03 eV per atom, from fcc Pd (space group Fm-3m) and fcc Cu (space group Fm-3m), whose energies were found beforehand. Solid Pd and Cu are as r²SCAN+rVV10 relaxed them.", "r²SCAN itself gives a formation energy of −0.099 eV per atom.", "Cohesive energy by the RPA: 3.47 ± 0.09 eV per atom, from free atoms, without zero-point motion. For comparison, it gives 3.57 for fcc Pd and 3.26 for fcc Cu, in eV per atom.", "r²SCAN itself gives a cohesive energy of 4.04 eV per atom."], "on_the_method": {"uncertainty_of_the_calculation": {"formation energy": "0.03 eV per atom", "cohesive energy": "0.09 eV per atom"}}}, "run_times": {"this_calculation": ["Choice of k-meshes: 1 s on 4 vCPUs (AMD EPYC).", "VASP, r²SCAN ground state (4 atoms, 18×18×18 k-mesh): 2.1 min on 16 vCPUs (AMD EPYC).", "VASP, RPA@r²SCAN total energy with its ground state (4 atoms, 3×3×3 k-mesh, 540 eV cutoff, all bands, 360 eV response cutoff): 8.6 min on 32 vCPUs (Intel Xeon).", "VASP, RPA@r²SCAN total energy at reduced cutoffs with its ground state, 2 runs (4 atoms, 400 eV cutoff, bands to 220 eV, 150 eV response cutoff): 55 s (3×3×3 k-mesh) and 5.5 min (4×4×4 k-mesh) on 16 vCPUs (AMD EPYC).", "VASP, RPA@r²SCAN total energy at reduced cutoffs with its ground state (4 atoms, 5×5×5 k-mesh, 400 eV cutoff, bands to 220 eV, 150 eV response cutoff): 3.5 min on 32 vCPUs (AMD EPYC).", "Together these used 8.7 vCPU-hours."]}}